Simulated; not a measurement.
{"material": "Fm-3m Pt(100) on P6₃/m Nb₃Te₄(10-10)", "family": "joints between two conductors", "design": {"substrate": "Nb3Te4", "film": "Pt", "fit": 1}, "method": "One abrupt interface between two stoichiometric slabs in vacuum, at 0 K, with the film strained to the substrate. Indices are on the axes of each space group's standard setting. Each crystal was relaxed beforehand in r²SCAN+rVV10 in VASP. The learned potential PET-MAD ranked its faces and endings, and with D3 chose the arrangement, and but for magnetic metals and some other magnets set the film's thinning and inner displacements and each slab's far face, which DFT holds as they are. r²SCAN+rVV10 in our DFT code (PAW, 480 eV, dipole correction) relaxed up to 6 Å on each side of the interface, and the same atoms of each slab alone, for up to three pairs of endings. The values are those of the pair with the highest work of separation less the cost of its two cuts, which is the potential's less what the bare slabs gain in DFT. That pair's bare substrate is then looked up in a table, made once beforehand, of the slabs that this library's calculations relaxed for the same cut of that face. The lowest in the same cell and on the same k-mesh is taken, unless one on another mesh, or in a smaller cell that tiles this one, is clearly lower. Any with more paired anions is passed over. The table's slab is run as it stands, in this cell and on this k-mesh, and here it's 0.09 J/m² lower than the search's own. So the work of separation, the substrate's bare levels and the contact potential are that slab's. The bare film is the search's own, and may not be its lowest.", "check_against_measurements": {"summary": "The works were compared with published values for 30 pairs. The 6 pairs of solid elements, whose values rest on estimated surface energies, were 0.27 J/m² off (root mean square), but the 24 of a metal on a carbide, nitride or boride, mostly measured as liquid drops and then raised by 28% (the median by which the solid metals' calculated surface energies exceed their liquids' measured surface tensions), were 1.3 J/m² too high on average, and their differences hardly beat predicting none (1.15 against 1.26 J/m²). The work functions of 41 faces, nearly all of elements, were 0.31 eV off, and 0.11 eV too low on average. Works between other compounds, and the distance, are unchecked. About a fifth of the library was added after this comparison: most of its magnets, ordered alloys and semimetals, every crystal of over 24 atoms, and those with Pr, Nd or a noble gas.", "properties": {"work of separation": {"bar": "missed, with an error in a change of 1.18 J/m², against a bar of 0.45 and 1.44 for predicting no change", "least_change_taken_as_resolved": "1.45 J/m²"}, "contact potential": {"bar": "missed, with an error in a change of 0.41 eV, against a bar of 0.30 and 0.82 for predicting no change", "least_change_taken_as_resolved": "0.45 eV"}}}, "warnings": ["Nothing tests how far the two crystals would react in time, or whether this interface could be grown. Other faces, endings or oxygen contents can give very different values."], "caution": "Some of these results are doubtful; see the notes after them.", "substrate": {"formula": "Nb3Te4", "space_group": "P6_3/m", "lattice_lengths_A": [10.752, 10.752, 3.648], "face": "(10-10)", "cells_in_the_ending": 1, "outer_planes_before_relaxing": "Nb, Te at 0.3 Å, Te at 1.5 Å, Nb at 1.9 Å", "on_the_relaxed_bare_face": "each element's outermost atom lies at a depth of 0.0 Å for Te and 0.6 Å for Nb", "bare_work_function_eV": 4.76}, "film": {"formula": "Pt", "space_group": "Fm-3m", "lattice_lengths_A": [3.935, 3.935, 3.935], "face": "(100)", "cells_in_the_ending": 1, "outer_planes_before_relaxing": "Pt, Pt at 2.0 Å", "note": "The lattice lengths are the unstrained crystal's, and the bare levels the strained film's.", "bare_work_function_eV": 5.86}, "fit": "16 cells of Pt(100) on 3 of Nb₃Te₄(10-10), with [01-1] along [1-210], in 117.7 Å² and 180 atoms; the film is strained by −1.7% and −3.4% in the plane and +3.7% along its normal", "values": {"work_of_separation_J_per_m2": 2.33, "shortest_distance_across_A": 2.51, "contact_potential_eV": 1.11}, "standard_errors": {}, "definitions": {"work_of_separation_J_per_m2": "The energy to part the interface into two relaxed slabs, with the film still strained.", "shortest_distance_across_A": "The shortest distance between an atom of the substrate and one of the film.", "contact_potential_eV": "The film's work function less the substrate's, on the bare faces that join."}, "search": ["the learned potential PET-MAD, with D3's dispersion, relaxed 32 placings of 2 pairs of endings, and has a work of separation of 2.47 J/m² for this one, against its own bare slabs", "Nb₃Te₄ ends, before relaxing and in one cell of its face, in Nb, Te at 0.3 Å, Te at 1.5 Å, Nb at 1.9 Å"], "other_endings": ["with Nb₃Te₄ ending in Te, Te₂ at 0.6 Å, Nb at 1.1 Å, Nb₂ at 2.1 Å, the search's own cells rank 0.48 J/m² behind in the same DFT, and that pair was taken no further"], "bonding": "shortest distance across 2.51 Å (Pt–Nb, the film's atom first); contacts within 1.17 times their covalent radii and 0.7 Å of both atoms' shortest: Pt–Nb 10.2 per nm² at 2.51–2.85 Å, Pt–Te 6.8 per nm² at 2.65–2.90 Å", "structure": {"cell_A": [[0.0, 10.752, 0.0], [-10.945, 0.0, 0.0], [0.0, 0.0, 43.2]], "symbols": "Te Te Te Nb Nb Nb Nb Te Te Te Nb Te Te Nb Te Te Te Nb Nb Nb Nb Te Te Te Nb Te Te Nb Te Te Te Nb Nb Nb Nb Te Te Te Nb Te Te Nb Te Te Te Nb Nb Nb Nb Te Te Te Nb Te Te Nb Te Te Te Nb Nb Nb Nb Te Te Te Nb Te Te Nb Te Te Te Nb Nb Nb Nb Te Te Te Nb Te Te Nb Pt Pt Pt Pt Pt Pt Pt Pt Pt Pt Pt Pt Pt Pt Pt Pt Pt Pt Pt Pt Pt Pt Pt Pt Pt Pt Pt Pt Pt Pt Pt Pt Pt Pt Pt Pt Pt Pt Pt Pt Pt Pt Pt Pt Pt Pt Pt Pt Pt Pt Pt Pt Pt Pt Pt Pt Pt Pt Pt Pt Pt Pt Pt Pt Pt Pt Pt Pt Pt Pt Pt Pt Pt Pt Pt Pt Pt Pt Pt Pt Pt Pt Pt Pt Pt Pt Pt Pt Pt Pt Pt Pt Pt Pt Pt Pt", "substrate_atoms": 84, "positions_from_the_learned_potential_A": [[-4.56, 1.99, 7.11], [-6.38, 5.29, 7.43], [-6.38, 9.3, 7.62], [-4.56, 7.31, 8.35], [-6.38, 1.36, 9.08], [-4.56, 3.82, 9.2], [-6.39, 8.43, 10.31], [-4.56, 6.37, 10.91], [-4.56, 10.64, 10.75], [-6.38, 3.15, 11.2], [-6.38, 0.67, 12.9], [-6.38, 8.65, 13.24], [-4.56, 2.1, 14.44], [-4.56, 10.09, 14.78], [-4.56, 7.54, 16.37], [-6.38, 0.0, 16.94], [-6.38, 4.26, 16.98], [-4.56, 2.2, 17.44], [-6.38, 6.91, 18.39], [-4.56, 9.21, 18.6], [-6.4, 3.16, 19.53], [-4.54, 1.14, 20.03], [-4.58, 5.38, 20.05], [-6.39, 8.62, 20.62], [-6.48, 6.01, 22.17], [-6.46, 3.12, 22.41], [-4.51, 7.44, 23.63], [-4.96, 4.61, 24.11], [-0.91, 1.99, 7.11], [-2.74, 5.29, 7.43], [-2.74, 9.3, 7.62], [-0.91, 7.31, 8.35], [-2.74, 1.36, 9.08], [-0.91, 3.82, 9.2], [-2.74, 8.43, 10.31], [-0.91, 6.37, 10.91], [-0.91, 10.64, 10.75], [-2.74, 3.15, 11.2], [-2.74, 0.67, 12.9], [-2.74, 8.65, 13.24], [-0.91, 2.1, 14.44], [-0.91, 10.09, 14.78], [-0.91, 7.54, 16.37], [-2.74, 0.0, 16.94], [-2.74, 4.26, 16.98], [-0.91, 2.2, 17.44], [-2.74, 6.91, 18.39], [-0.91, 9.21, 18.6], [-2.74, 3.21, 19.59], [-0.93, 1.14, 20.03], [-0.89, 5.38, 20.05], [-2.74, 8.62, 20.61], [-2.73, 5.97, 22.14], [-2.74, 3.3, 22.79], [-0.96, 7.45, 23.64], [-0.53, 4.62, 24.1], [-8.21, 1.99, 7.11], [-10.03, 5.29, 7.43], [-10.03, 9.3, 7.62], [-8.21, 7.31, 8.35], [-10.03, 1.36, 9.08], [-8.21, 3.82, 9.2], [-10.03, 8.43, 10.31], [-8.21, 6.37, 10.91], [-8.21, 10.64, 10.75], [-10.03, 3.15, 11.2], [-10.03, 0.67, 12.9], [-10.03, 8.65, 13.24], [-8.21, 2.1, 14.44], [-8.21, 10.09, 14.78], [-8.21, 7.54, 16.37], [-10.03, 0.0, 16.94], [-10.03, 4.26, 16.98], [-8.21, 2.2, 17.44], [-10.03, 6.91, 18.39], [-8.21, 9.21, 18.6], [-10.02, 3.16, 19.53], [-8.21, 1.1, 19.99], [-8.21, 5.37, 20.0], [-10.02, 8.62, 20.61], [-9.95, 6.01, 22.17], [-9.97, 3.12, 22.41], [-8.21, 7.59, 23.83], [-8.21, 4.6, 24.01], [-2.73, 7.41, 36.09], [-4.1, 6.06, 34.1], [-2.73, 7.4, 32.07], [-4.12, 6.07, 30.04], [-2.74, 7.43, 28.05], [-4.06, 6.11, 26.0], [-2.73, 10.09, 36.09], [-4.1, 8.75, 34.1], [-2.73, 10.09, 32.07], [-4.11, 8.76, 30.05], [-2.74, 10.06, 27.96], [-4.11, 8.83, 25.89], [-2.73, 2.03, 36.09], [-4.1, 0.68, 34.1], [-2.73, 2.03, 32.07], [-4.11, 0.67, 30.06], [-2.74, 2.0, 28.08], [-4.11, 0.71, 26.03], [-2.73, 4.72, 36.09], [-4.1, 3.37, 34.1], [-2.73, 4.72, 32.07], [-4.12, 3.37, 30.04], [-2.73, 4.75, 28.05], [-4.05, 3.32, 26.05], [-10.94, 7.41, 36.09], [-1.37, 6.06, 34.1], [-10.94, 7.4, 32.07], [-1.35, 6.07, 30.04], [-10.94, 7.41, 28.0], [-1.41, 6.12, 26.0], [-10.94, 10.09, 36.09], [-1.37, 8.75, 34.1], [-10.94, 10.09, 32.07], [-1.37, 8.76, 30.05], [-0.0, 10.07, 27.98], [-1.37, 8.83, 25.89], [-10.94, 2.03, 36.09], [-1.37, 0.68, 34.1], [-10.94, 2.03, 32.07], [-1.36, 0.67, 30.06], [-10.92, 2.03, 28.02], [-1.37, 0.71, 26.03], [-10.94, 4.72, 36.09], [-1.37, 3.37, 34.1], [-10.94, 4.72, 32.07], [-1.35, 3.37, 30.04], [-10.91, 4.73, 27.99], [-1.41, 3.32, 26.06], [-8.21, 7.41, 36.09], [-9.57, 6.06, 34.1], [-8.21, 7.4, 32.07], [-9.56, 6.06, 30.02], [-8.21, 7.38, 27.97], [-9.61, 6.05, 25.84], [-8.21, 10.09, 36.09], [-9.57, 8.75, 34.1], [-8.21, 10.09, 32.07], [-9.58, 8.75, 30.03], [-8.21, 10.09, 28.01], [-9.59, 8.78, 25.97], [-8.21, 2.03, 36.09], [-9.57, 0.68, 34.1], [-8.21, 2.03, 32.07], [-9.57, 0.68, 30.04], [-8.21, 2.05, 27.94], [-9.58, 0.68, 26.0], [-8.21, 4.72, 36.09], [-9.57, 3.37, 34.1], [-8.21, 4.72, 32.07], [-9.56, 3.37, 30.01], [-8.21, 4.71, 27.94], [-9.63, 3.31, 25.81], [-5.47, 7.41, 36.09], [-6.84, 6.06, 34.1], [-5.47, 7.4, 32.07], [-6.85, 6.06, 30.02], [-5.48, 7.4, 28.0], [-6.8, 6.03, 25.85], [-5.47, 10.09, 36.09], [-6.84, 8.75, 34.1], [-5.47, 10.09, 32.07], [-6.84, 8.75, 30.03], [-5.48, 10.07, 27.98], [-6.83, 8.76, 25.96], [-5.47, 2.03, 36.09], [-6.84, 0.68, 34.1], [-5.47, 2.03, 32.07], [-6.84, 0.68, 30.04], [-5.5, 2.02, 28.02], [-6.84, 0.67, 26.0], [-5.47, 4.72, 36.09], [-6.84, 3.37, 34.1], [-5.47, 4.72, 32.07], [-6.85, 3.36, 30.01], [-5.5, 4.73, 27.99], [-6.78, 3.3, 25.79]], "relaxed_positions_A": [[-4.56, 1.99, 7.11], [-6.38, 5.29, 7.43], [-6.38, 9.3, 7.62], [-4.56, 7.31, 8.35], [-6.38, 1.36, 9.08], [-4.56, 3.82, 9.2], [-6.39, 8.43, 10.31], [-4.56, 6.37, 10.91], [-4.56, 10.64, 10.75], [-6.38, 3.15, 11.2], [-6.38, 0.67, 12.9], [-6.38, 8.65, 13.24], [-4.56, 2.1, 14.44], [-4.56, 10.09, 14.78], [-4.56, 7.54, 16.37], [-6.38, 0.0, 16.94], [-6.38, 4.26, 16.98], [-4.56, 2.2, 17.44], [-6.38, 6.91, 18.39], [-4.56, 9.21, 18.6], [-6.42, 3.14, 19.52], [-4.54, 1.13, 20.03], [-4.58, 5.37, 20.05], [-6.39, 8.61, 20.62], [-6.48, 6.03, 22.14], [-6.46, 3.14, 22.38], [-4.51, 7.47, 23.67], [-5.08, 4.62, 24.17], [-0.91, 1.99, 7.11], [-2.74, 5.29, 7.43], [-2.74, 9.3, 7.62], [-0.91, 7.31, 8.35], [-2.74, 1.36, 9.08], [-0.91, 3.82, 9.2], [-2.74, 8.43, 10.31], [-0.91, 6.37, 10.91], [-0.91, 10.64, 10.75], [-2.74, 3.15, 11.2], [-2.74, 0.67, 12.9], [-2.74, 8.65, 13.24], [-0.91, 2.1, 14.44], [-0.91, 10.09, 14.78], [-0.91, 7.54, 16.37], [-2.74, 0.0, 16.94], [-2.74, 4.26, 16.98], [-0.91, 2.2, 17.44], [-2.74, 6.91, 18.39], [-0.91, 9.21, 18.6], [-2.74, 3.18, 19.56], [-0.93, 1.13, 20.03], [-0.89, 5.37, 20.05], [-2.74, 8.61, 20.61], [-2.73, 6.04, 22.1], [-2.74, 3.41, 22.88], [-0.96, 7.47, 23.67], [-0.4, 4.62, 24.16], [-8.21, 1.99, 7.11], [-10.03, 5.29, 7.43], [-10.03, 9.3, 7.62], [-8.21, 7.31, 8.35], [-10.03, 1.36, 9.08], [-8.21, 3.82, 9.2], [-10.03, 8.43, 10.31], [-8.21, 6.37, 10.91], [-8.21, 10.64, 10.75], [-10.03, 3.15, 11.2], [-10.03, 0.67, 12.9], [-10.03, 8.65, 13.24], [-8.21, 2.1, 14.44], [-8.21, 10.09, 14.78], [-8.21, 7.54, 16.37], [-10.03, 0.0, 16.94], [-10.03, 4.26, 16.98], [-8.21, 2.2, 17.44], [-10.03, 6.91, 18.39], [-8.21, 9.21, 18.6], [-10.0, 3.14, 19.52], [-8.21, 1.07, 19.98], [-8.21, 5.36, 19.99], [-10.02, 8.61, 20.62], [-9.94, 6.03, 22.14], [-9.96, 3.14, 22.38], [-8.21, 7.61, 23.9], [-8.21, 4.61, 24.05], [-2.74, 7.4, 36.12], [-4.11, 6.06, 34.13], [-2.74, 7.4, 32.1], [-4.11, 6.06, 30.07], [-2.74, 7.42, 28.06], [-4.05, 6.1, 26.01], [-2.74, 10.09, 36.12], [-4.11, 8.74, 34.13], [-2.74, 10.09, 32.1], [-4.11, 8.74, 30.08], [-2.74, 10.05, 28.01], [-4.12, 8.84, 25.9], [-2.74, 2.03, 36.12], [-4.11, 0.68, 34.13], [-2.74, 2.02, 32.1], [-4.11, 0.66, 30.08], [-2.74, 2.0, 28.1], [-4.11, 0.7, 26.06], [-2.74, 4.71, 36.12], [-4.11, 3.37, 34.13], [-2.74, 4.71, 32.1], [-4.12, 3.37, 30.05], [-2.74, 4.74, 28.05], [-4.05, 3.3, 26.04], [-10.95, 7.4, 36.12], [-1.37, 6.06, 34.13], [-10.94, 7.4, 32.1], [-1.36, 6.06, 30.07], [-10.95, 7.4, 28.02], [-1.42, 6.1, 26.01], [-10.95, 10.09, 36.12], [-1.37, 8.74, 34.13], [-10.94, 10.09, 32.1], [-1.37, 8.74, 30.08], [-0.0, 10.07, 28.03], [-1.36, 8.84, 25.9], [-10.95, 2.03, 36.12], [-1.37, 0.68, 34.13], [-10.94, 2.02, 32.1], [-1.37, 0.66, 30.08], [-10.92, 2.03, 28.05], [-1.36, 0.7, 26.06], [-10.95, 4.71, 36.12], [-1.37, 3.37, 34.13], [-10.94, 4.71, 32.1], [-1.36, 3.37, 30.05], [-10.91, 4.73, 28.0], [-1.42, 3.3, 26.04], [-8.21, 7.4, 36.12], [-9.58, 6.06, 34.13], [-8.21, 7.4, 32.1], [-9.57, 6.05, 30.05], [-8.21, 7.39, 28.0], [-9.6, 6.05, 25.91], [-8.21, 10.09, 36.12], [-9.58, 8.74, 34.13], [-8.21, 10.09, 32.1], [-9.58, 8.74, 30.06], [-8.21, 10.1, 28.06], [-9.58, 8.8, 25.97], [-8.21, 2.03, 36.12], [-9.58, 0.68, 34.13], [-8.21, 2.02, 32.1], [-9.58, 0.68, 30.07], [-8.21, 2.05, 28.0], [-9.57, 0.69, 26.04], [-8.21, 4.71, 36.12], [-9.58, 3.37, 34.13], [-8.21, 4.71, 32.1], [-9.57, 3.37, 30.05], [-8.21, 4.71, 27.98], [-9.61, 3.3, 25.85], [-5.47, 7.4, 36.12], [-6.84, 6.06, 34.13], [-5.47, 7.4, 32.1], [-6.85, 6.05, 30.05], [-5.47, 7.4, 28.02], [-6.81, 6.05, 25.91], [-5.47, 10.09, 36.12], [-6.84, 8.74, 34.13], [-5.47, 10.09, 32.1], [-6.84, 8.74, 30.06], [-5.47, 10.07, 28.03], [-6.84, 8.8, 25.97], [-5.47, 2.03, 36.12], [-6.84, 0.68, 34.13], [-5.47, 2.02, 32.1], [-6.84, 0.68, 30.07], [-5.49, 2.03, 28.05], [-6.84, 0.69, 26.04], [-5.47, 4.71, 36.12], [-6.84, 3.37, 34.13], [-5.47, 4.71, 32.1], [-6.85, 3.37, 30.05], [-5.51, 4.72, 28.0], [-6.81, 3.3, 25.85]], "largest_force_eV_per_A": 0.029}, "notes_on_the_results": {"warnings": ["Alone, the slab of Nb₃Te₄ has rearranged, moving an atom of Nb by 2.4 Å. Its bare levels are that slab's, and the work is measured against it.", "The method joins the film to the table's slab again only where under 0.5 J/m² of work is left, so this joined cell is the search's own, and may not be the lowest. A lower one would have a higher work, and could have another line-up and dipole.", "The comparison with measurements had each search's own bare slabs and joined cell, so it doesn't test a work that is found this way."]}, "run_times": ["structure search with the learned potential PET-MAD and D3 (180 atoms): 361 s on 16 vCPUs (AMD EPYC).", "r²SCAN+rVV10 relaxation of a slab in our DFT code, 5 runs (84 to 180 atoms): 66 to 648 s each on 16 vCPUs (AMD EPYC, Intel Xeon).", "r²SCAN+rVV10 single point of a slab in our DFT code, 2 runs (180 atoms): 357 to 555 s each on 60 vCPUs (Intel Xeon).", "r²SCAN+rVV10 single point of a slab in our DFT code, 3 runs (84 to 96 atoms): 71 to 162 s each on 16 vCPUs (AMD EPYC).", "r²SCAN+rVV10 single point of the table's slab in our DFT code (84 atoms): 132 s on 16 vCPUs (AMD EPYC)."]}